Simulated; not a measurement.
{"formula": "Ag2SnGeS4", "space_group": "Pmn2_1", "property": "self-trapping of a carrier as a small polaron", "of": {"carrier": "electron"}, "method": {"name": "r²SCAN supercell at one k-point, searched from several distortions in PBEsol, with the carrier's self-interaction avoided by taking its energy from an orbital of the distorted, neutral cell and its forces from a run with a twentieth of it, and corrected for the cell's size", "program": "VASP 6.6.1, with our DFT code for the permittivities, and pydefect 0.10.1 for the correction", "known_error": "In 34 cases in oxides and halides, of which only three were free holes, it agreed with measurement on whether a carrier traps itself."}, "notes": ["The values leave out spin–orbit coupling.", "The remaining notes are on the crystal's structure and ground state.", "r²SCAN puts Cu's and Ag's filled d levels too high, so such a compound's gap is typically 0.6 to 1.1 eV too narrow, and can close."], "caution": "Some of these results are doubtful; see the notes after them.", "structure": {"cell": {"a": 9.177, "b": 6.549, "c": 6.229}, "sites": [["Ag", "4b", 0.2464, 0.2007, 0], ["Sn", "2a", 0, 0.7357, 0.0324], ["Ge", "2a", 0, 0.3385, 0.4964], ["S", "2a", 0, 0.347, 0.1324], ["S", "2a", 0, 0.663, 0.6123], ["S", "4b", 0.2037, 0.1863, 0.5945]], "relaxed_in": "r²SCAN", "starting_structure": "a calculated one from the Alexandria database"}, "values": {"trapping_energy_eV": null}, "ground_state": {"method": "r²SCAN", "program": "our DFT code", "energy_above_hull_meV_per_atom": 11, "magnetic_order": "none"}, "notes_on_the_results": {"notes": ["The supercell has 64 atoms, and its images lie 12.5 Å apart. In that cell, at one mean-value k-point, away from Γ, VASP relaxed two starting distortions with PBEsol, in which none bound the electron, and then the likeliest of them with r²SCAN. In r²SCAN, at that k-point, the undistorted cell's lowest empty orbital is 35% on S, 35% on Sn, 17% on Ge and 13% on Ag, counting only what lies within spheres about the atoms, which would miss much of it if it is s-like. The electron's level is the energy of the lowest empty orbital of the distorted, neutral cell.", "The numbers below aren't settled, and the electron may not be trapped at all, since it is spread over many atoms, and bound only by the correction for the cell's size.", "A localised electron gains only 0.03 eV over a free one at the conduction-band bottom, which is too little to tell whether it traps itself. Its level lies 0.77 eV below that edge, and the distortion costs 0.74 eV of that. In this small cell the electron is on the verge of spreading out, so these numbers are for the lowest-energy structure in which it stayed localised. The true polaron may be a little wider, with a slightly different energy, and its level's depth is less certain than usual.", "22% of its orbital is on one Ge, with 43% in all on four S nearby. The Ge's 4 bonds to S, of 2.22 to 2.28 Å, lengthen by between 0.15 and 0.17 Å.", "These energies already include pydefect's correction for the cell's small size, mostly for the ions' polarisation beyond it. It lowers the electron's energy by 0.11 eV and deepens its level by 0.20 eV, but those parts depend on the supercell, and only the totals belong to the crystal. The correction uses a high-frequency permittivity of 6.4 to 10.3 by axis, and a static permittivity of 10 to 25 by axis.", "Starting from a distortion around Sn didn't leave the electron there in PBEsol.", "Hopping barrier: not settled, since hops are searched for in PBEsol, which doesn't hold the electron in this state."]}, "run_times": {"this_property": ["Our DFT code, r²SCAN single point (16 atoms, 24 k-points): 12 s on 4 vCPUs (AMD EPYC).", "Our DFT code, r²SCAN DFPT Γ-point phonons, permittivity and Born charges with their ground state (16 atoms, 36 k-points, 567-point k-mesh for the density and further k-points of its own for the field's response): 5.6 min on 16 vCPUs (AMD EPYC).", "pydefect, finite-size charge corrections: 2 s on 4 vCPUs (AMD EPYC)."]}}